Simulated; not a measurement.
{"formula": "Pd4CuAu4", "space_group": "I4/mmm", "property": "optical response and colour of a metal", "method": {"name": "r²SCAN", "program": "dft", "known_error": "In our tests on 21 metals, its reflectance near 633 nm missed the measured one by 4 percentage points in the median, but by 19 to 28 in copper, TiN and AuAl₂, and in an earlier test by 38 in VN."}, "notes": ["The spectrum is that of independent particles, without local fields or spin–orbit coupling. The free electrons' damping isn't calculated, but taken as 0.1 eV. The transitions between bands are smeared by 0.1 eV, and their lifetimes, which would smooth peaks and dips, are left out.", "A reflectance is a flat surface's at normal incidence, and the colour is that of its mirror reflection in daylight. They and ε are means over polarisations. The film is free-standing and has that mean ε, and the sunlight is AM1.5G. The sphere is far smaller than the wavelength, and a value for a range is a mean over photon energy.", "r²SCAN puts the filled d bands of Au too high, so any transitions from them begin too low, in a true metal by some tenths of an eV.", "The lowest plasmon is taken as the first energy at which ε₁ rises through zero with an ε₂ under 2, or under 5 if that zero is sharp. The strongest peak of energy loss can lie far higher. Over 8 eV ε₁ often grazes zero, so the plasmon can be many eV wide, and another zero could have counted. Its energy hasn't been tested against measurement."], "structure": {"cell": {"a": 8.448, "c": 3.959}, "sites": [["Pd", "8i", 0.3335, 0, 0], ["Cu", "2a", 0, 0, 0], ["Au", "8h", 0.3355, 0.3355, 0]], "relaxed_in": "r²SCAN", "starting_structure": "a calculated one from the Alexandria database"}, "values": {"unscreened_plasma_energy_of_free_electrons_eV": 6.21, "polarisation_of_plasmon_and_onset": "none, as they are those of the mean ε", "lowest_plasmon_eV": 23.67, "interband_onset_eV": null, "reflectance_percent": {"450 nm": 53, "550 nm": 59, "633 nm": 63, "650 nm": 64}, "permittivity_at_633_nm": {"ε1": -8.4, "ε2": 16}, "interband_ε2": {"0.5 eV": 29, "0.75 eV": 28, "1 eV": 30, "1.25 eV": 27, "1.5 eV": 21, "2 eV": 15, "3 eV": 9.9, "5 eV": 4.9}, "plasmonic_quality_−ε1/ε2_at_633_nm": 0.54, "colour_CIELAB": {"L*": 81, "a*": 1, "b*": 6, "C*": 6}, "sunlight_absorbed_by_an_opaque_piece_percent": 34, "daylight_through_a_10_nm_film_percent": 29, "width_of_hyperbolic_range_eV": 0.0, "absorption_of_a_small_sphere_in_water_um2_per_um3": {"400 to 700 nm": 21, "700 to 1350 nm": 4.7}, "mean_interband_ε2_from_800_to_2500_nm": 27}, "ground_state": {"method": "r²SCAN", "program": "dft", "energy_above_hull_meV_per_atom": 28, "magnetic_order": "none"}, "notes_on_the_results": {"notes": ["The mean ε₁ first rises through zero at 6.39 eV, but with an ε₂ of 3.9 that is too damped to count as a plasmon. With such a loss a zero counts only if its width is under a fifth of its energy, and this one's width is more than that energy. The lowest zero that is sharp, or has little loss, is the plasmon at 23.67 eV.", "The mean ε₂ of the transitions between bands is already over 1 at 0.3 eV, the lowest energy that is looked at, so no onset is given. A clear window, in which it stays under 1 just above the plasmon, is looked for only where the plasmon lies under 5 eV.", "The absorption of a small sphere of it in water has no strong, clear peak between 0.5 and 5 eV, but rises to 91 μm² per μm³ by 5 eV. The sphere's plasmon needs ε₁ near −3.5 and a small ε₂.", "From 6.34 eV to 6.41 eV, ε₁ is negative for one polarisation and positive for another. But to count as hyperbolic it has to be larger in size than ε₂ in both, and no such range is 0.05 eV wide. Within that stretch it comes nearest at 6.38 eV, where ε is −0.02 + 3.9i across c and 0.02 + 3.8i along c."]}, "run_times": {"this_property": ["r²SCAN single point with independent-particle optics (9 atoms, 375 k-points, 149 bands, k·p interpolation between the k-points): 1.8 min on 4 vCPUs (AMD EPYC)."]}}